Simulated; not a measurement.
{"formula": "TaFeCoNi", "space_group": "Pmmm", "property": "magnetic moments under pressure", "method": {"name": "r²SCAN, from cells of slightly less and more volume with the shape and atoms relaxed, at 0 K", "program": "dft", "known_error": "In our tests of r²SCAN on three strongly magnetic metals, the net moment's fall with pressure was within 12% of the measured one in two of them, but three times too small in YFe₂, and in 29 crystals whose d ln m/d ln V was 1 or more, another meta-GGA found no magnetic order in half, and typically differed by a factor of two in the rest."}, "notes": ["The values leave out spin–orbit coupling.", "The remaining notes are on the crystal's structure and ground state.", "r²SCAN puts the magnetic metals Cr, Fe and Co too low in energy beside many of their compounds, so one that has been made can seem unstable, most of all where that element is among its competing phases.", "r²SCAN can give a metal moments that are too large, or that the real one lacks, and can choose the wrong order."], "structure": {"cell": {"a": 3.643, "b": 3.637, "c": 3.67}, "sites": [["Ta", "1a", 0, 0, 0], ["Fe", "1d", 0.5, 0, 0.5], ["Co", "1f", 0.5, 0.5, 0], ["Ni", "1g", 0, 0.5, 0.5]], "relaxed_in": "r²SCAN", "starting_structure": "a calculated one from the Alexandria database"}, "values": {"log_moment_slope_with_log_volume": 1.6, "hydrostatic_bulk_modulus_GPa": 225}, "ground_state": {"method": "r²SCAN", "program": "dft", "energy_above_hull_meV_per_atom": 142, "magnetic_order": "ferromagnetic"}, "notes_on_the_results": {"notes": ["With 2% less and more volume (steps of 0.02 in ln V), and the shape and atoms relaxed, in the same magnetic order, the pressure changes by +4.72 and −4.29 GPa, which is a bulk modulus of 225 GPa. Each 1% of volume changes a by 0.39%, b by 0.29% and c by 0.32%.", "The integral of the spin density's size, which is 0.96 μB per atom, changes by −3.06% when squeezed and by +3.33% when stretched, so d ln m/d ln V is 1.60. The net moment changes by −0.005 and +0.004 μB per formula unit."]}, "run_times": {"this_property": ["r²SCAN relaxation in a fixed cell, 6 runs (4 atoms, 4,312 k-points, spin-polarised, 1 step): 12 to 50 s each on 16 vCPUs, summing to 2.0 min."]}}